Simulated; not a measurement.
{"formula": "MgZnGeO4", "space_group": "P4_122", "property": "phonon spectrum", "method": {"name": "harmonic phonons by finite displacements in r²SCAN", "program": "The DFT code for the forces and phonopy 4.13 for the interpolation, with our own scripts for the force constants and sums", "known_error": "In our tests of r²SCAN on insulators without moments, the highest optical frequency at Γ, without any longitudinal shift, was typically 1.3% from the measured one (91 crystals) and the entropy at 298 K 1.2% (62), with nine in ten within about 6 and 4%, but one soft polar mode was 30% too low."}, "notes": ["The force constants are from frozen waves at 6 distinct wavevectors, on a superlattice that is at least 11 Å across.", "The LO–TO splitting is from Born charges and ε∞ found by perturbation theory with r²SCAN.", "The optical frequencies at Γ are without the shift of the longitudinal modes.", "The sums over the modes are given whether or not the crystal survives to each temperature, and leave out anharmonicity and thermal expansion.", "An instability between the calculated wavevectors could be missed, as could a weak one to a uniform strain.", "The Debye temperature is that of a Debye spectrum with the same mean frequency, and can lie far from the usual one, which rests on the sound waves.", "The dispersion's lines are in the reciprocal axes of the conventional cell, and run from Γ up to the wave that doubles the primitive cell. A point with * is interpolated, which is least sure for the lowest branches, and can make a real mode imaginary. At ζ = 0 the longitudinal modes have their shift for that direction.", "The remaining notes are on the crystal's structure and ground state.", "The gap in r²SCAN is typically 20 to 30% too narrow, by our tests."], "values": {"has_imaginary_modes": false, "highest_frequency_cm-1": 739, "optical_frequencies_at_gamma_cm-1": [131, 135, 135, 146, 168, 168, 171, 172, 172, 175, 178, 180, 180, 189, 189, 190, 195, 256, 256, 270, 270, 273, 280, 292, 293, 298, 319, 324, 324, 346, 357, 357, 369, 373, 392, 397, 401, 408, 408, 418, 418, 424, 425, 429, 429, 449, 451, 451, 451, 469, 469, 474, 489, 507, 520, 524, 524, 531, 534, 537, 537, 550, 550, 563, 565, 567, 567, 598, 598, 602, 611, 626, 626, 630, 658, 672, 672, 713, 713, 715, 730], "highest_longitudinal_frequency_at_gamma_cm-1": 739, "frequencies_at_zone_boundary_cm-1": {"Z": [86, 86, 88, 88, 130, 130, 151, 151, 162, 162, 167, 167, 182, 182, 183, 183, 195, 195, 212, 212, 227, 227, 228, 228, 286, 286, 306, 306, 319, 319, 334, 334, 368, 368, 370, 370, 387, 387, 390, 390, 400, 400, 417, 417, 430, 430, 447, 447, 448, 448, 464, 464, 479, 479, 486, 486, 507, 507, 517, 517, 529, 529, 546, 546, 565, 565, 568, 568, 569, 569, 597, 597, 607, 607, 634, 634, 670, 670, 696, 696, 709, 709, 725, 725], "X": [90, 99, 110, 129, 139, 141, 153, 154, 160, 161, 165, 174, 180, 186, 186, 196, 196, 212, 216, 219, 233, 237, 237, 238, 291, 292, 301, 319, 323, 325, 333, 342, 360, 361, 365, 369, 371, 379, 381, 395, 404, 411, 412, 415, 426, 429, 430, 438, 451, 454, 463, 467, 475, 477, 480, 496, 499, 516, 524, 524, 531, 533, 541, 542, 547, 559, 569, 571, 577, 578, 581, 600, 609, 624, 645, 647, 653, 656, 695, 709, 710, 713, 724, 734], "R": [101, 101, 105, 105, 131, 131, 134, 134, 161, 161, 171, 171, 180, 180, 191, 191, 200, 200, 233, 233, 256, 256, 266, 266, 276, 276, 290, 290, 324, 324, 336, 336, 357, 357, 367, 367, 381, 381, 395, 395, 406, 406, 415, 415, 422, 422, 438, 438, 455, 455, 463, 463, 466, 466, 475, 475, 518, 518, 521, 521, 537, 537, 544, 544, 547, 547, 563, 563, 576, 576, 596, 596, 611, 611, 641, 641, 667, 667, 695, 695, 719, 719, 730, 730], "M": [124, 131, 131, 136, 136, 137, 137, 153, 170, 170, 172, 172, 183, 187, 188, 188, 207, 231, 231, 239, 253, 253, 256, 272, 273, 290, 290, 303, 321, 321, 324, 326, 338, 352, 363, 363, 369, 390, 392, 392, 404, 414, 414, 426, 431, 431, 438, 438, 438, 441, 444, 450, 470, 493, 496, 496, 509, 534, 534, 544, 545, 545, 550, 555, 555, 565, 572, 572, 578, 579, 579, 598, 604, 624, 624, 647, 673, 673, 675, 684, 700, 713, 713, 730], "A": [130, 130, 132, 132, 147, 147, 151, 151, 166, 166, 171, 171, 184, 184, 193, 193, 220, 220, 222, 222, 243, 243, 246, 246, 285, 285, 318, 318, 327, 327, 337, 337, 351, 351, 359, 359, 371, 371, 399, 399, 404, 404, 416, 416, 423, 423, 437, 437, 442, 442, 450, 450, 475, 475, 511, 511, 513, 513, 531, 531, 540, 540, 543, 543, 559, 559, 575, 575, 592, 592, 592, 592, 597, 597, 646, 646, 679, 679, 683, 683, 702, 702, 724, 724]}, "dispersion_cm-1": {"(ζ, 0, 0)": {"ζ = 0": [0, 0, 0, 131, 135, 135, 146, 168, 168, 171, 172, 172, 175, 178, 180, 180, 189, 190, 195, 197, 256, 256, 270, 270, 273, 280, 293, 293, 298, 319, 324, 324, 346, 357, 369, 370, 373, 392, 397, 401, 408, 409, 418, 419, 424, 425, 429, 431, 449, 451, 451, 455, 469, 474, 489, 507, 520, 524, 524, 531, 533, 534, 537, 550, 550, 556, 563, 565, 567, 579, 598, 602, 611, 625, 626, 630, 658, 671, 672, 701, 713, 715, 730, 739], "ζ = 1/4*": [47, 65, 104, 128, 135, 138, 148, 161, 162, 167, 169, 172, 173, 177, 183, 192, 193, 203, 208, 208, 230, 245, 251, 258, 283, 294, 295, 305, 320, 320, 324, 338, 353, 360, 366, 371, 371, 391, 391, 396, 403, 413, 417, 418, 421, 422, 429, 434, 447, 456, 462, 463, 473, 477, 487, 501, 501, 520, 523, 530, 530, 536, 540, 543, 549, 558, 567, 568, 568, 581, 588, 607, 611, 613, 639, 641, 656, 664, 686, 703, 710, 714, 728, 736], "ζ = 1/2": [90, 99, 110, 129, 139, 141, 153, 154, 160, 161, 165, 174, 180, 186, 186, 196, 196, 212, 216, 219, 233, 237, 237, 238, 291, 292, 301, 319, 323, 325, 333, 342, 360, 361, 365, 369, 371, 379, 381, 395, 404, 411, 412, 415, 426, 429, 430, 438, 451, 454, 463, 467, 475, 477, 480, 496, 499, 516, 524, 524, 531, 533, 541, 542, 547, 559, 569, 571, 577, 578, 581, 600, 609, 624, 645, 647, 653, 656, 695, 709, 710, 713, 724, 734]}, "(ζ, ζ, 0)": {"ζ = 0": [0, 0, 0, 131, 135, 135, 146, 168, 168, 171, 172, 172, 175, 178, 180, 180, 189, 190, 195, 197, 256, 256, 270, 270, 273, 280, 293, 293, 298, 319, 324, 324, 346, 357, 369, 370, 373, 392, 397, 401, 408, 409, 418, 419, 424, 425, 429, 431, 449, 451, 451, 455, 469, 474, 489, 507, 520, 524, 524, 531, 533, 534, 537, 550, 550, 556, 563, 565, 567, 579, 598, 602, 611, 625, 626, 630, 658, 671, 672, 701, 713, 715, 730, 739], "ζ = 1/4*": [86, 87, 131, 137, 138, 140, 143, 155, 159, 165, 167, 169, 178, 183, 188, 198, 204, 204, 206, 218, 224, 225, 266, 275, 276, 285, 294, 312, 319, 319, 331, 340, 352, 357, 363, 372, 381, 381, 384, 405, 409, 409, 413, 417, 419, 424, 425, 436, 441, 456, 463, 470, 478, 478, 491, 495, 505, 518, 523, 527, 531, 539, 540, 550, 551, 559, 566, 568, 575, 587, 592, 599, 602, 616, 639, 648, 649, 676, 681, 698, 710, 713, 723, 731], "ζ = 1/2": [124, 131, 131, 136, 136, 137, 137, 153, 170, 170, 172, 172, 183, 187, 188, 188, 207, 231, 231, 239, 253, 253, 256, 272, 273, 290, 290, 303, 321, 321, 324, 326, 338, 352, 363, 363, 369, 390, 392, 392, 404, 414, 414, 426, 431, 431, 438, 438, 438, 441, 444, 450, 470, 493, 496, 496, 509, 534, 534, 544, 545, 545, 550, 555, 555, 565, 572, 572, 578, 579, 579, 598, 604, 624, 624, 647, 673, 673, 675, 684, 700, 713, 713, 730]}, "(0, 0, ζ)": {"ζ = 0": [0, 0, 0, 131, 135, 135, 146, 168, 168, 172, 172, 172, 175, 178, 180, 180, 189, 189, 195, 199, 256, 256, 270, 270, 273, 282, 293, 293, 298, 319, 324, 324, 347, 357, 357, 369, 373, 392, 401, 408, 408, 412, 418, 418, 425, 429, 429, 441, 449, 451, 451, 469, 469, 472, 489, 507, 515, 520, 524, 524, 531, 534, 537, 537, 550, 563, 565, 567, 567, 595, 598, 598, 611, 626, 626, 630, 658, 672, 672, 711, 713, 713, 715, 730], "ζ = 1/4*": [46, 47, 69, 116, 119, 142, 153, 161, 163, 169, 172, 172, 176, 179, 181, 184, 189, 196, 199, 201, 234, 238, 251, 257, 274, 290, 298, 300, 319, 321, 324, 328, 357, 359, 364, 374, 376, 383, 401, 403, 406, 406, 409, 422, 428, 432, 435, 442, 450, 453, 459, 462, 470, 477, 488, 506, 511, 512, 513, 522, 525, 536, 544, 548, 549, 564, 564, 568, 571, 591, 597, 597, 608, 609, 631, 637, 662, 674, 680, 707, 708, 713, 719, 728], "ζ = 1/2": [86, 86, 88, 88, 130, 130, 151, 151, 162, 162, 167, 167, 182, 182, 183, 183, 195, 195, 212, 212, 227, 227, 228, 228, 286, 286, 306, 306, 319, 319, 334, 334, 368, 368, 370, 370, 387, 387, 390, 390, 400, 400, 417, 417, 430, 430, 447, 447, 448, 448, 464, 464, 479, 479, 486, 486, 507, 507, 517, 517, 529, 529, 546, 546, 565, 565, 568, 568, 569, 569, 597, 597, 607, 607, 634, 634, 670, 670, 696, 696, 709, 709, 725, 725]}}, "density_of_states": {"bin_width_cm-1": 40, "percent_of_modes": [0, 1, 3, 6, 10, 6, 4, 4, 6, 7, 9, 7, 5, 9, 7, 4, 4, 5, 2]}, "mean_frequency_cm-1": 402, "mean_frequency_by_element_cm-1": {"Mg": 359, "Zn": 190, "Ge": 285, "O": 495}, "debye_temperature_of_the_mean_frequency_K": 771, "widest_gap_cm-1": 0, "zero_point_energy_meV_per_atom": 74.7, "vibrational_free_energy_meV_per_atom": {"50 K": 75, "100 K": 74, "200 K": 68, "298 K": 55, "600 K": -18, "1000 K": -170}, "vibrational_entropy_J_per_K_mol_atoms": {"50 K": 0.5, "100 K": 2.8, "200 K": 9.3, "298 K": 15.6, "600 K": 30.1, "1000 K": 42.2}, "isochoric_heat_capacity_J_per_K_mol_atoms": {"50 K": 1.5, "100 K": 5.6, "200 K": 13.4, "298 K": 18.1, "600 K": 22.8, "1000 K": 24.1}, "isochoric_specific_heat_at_298_K_J_per_g_K": 0.559, "mean_on_site_force_constant_N_per_m": {"Mg": 206, "Zn": 170, "Ge": 440, "O": 250}, "rms_displacement_along_one_axis_at_298_K_Å": {"Mg": 0.068, "Zn": 0.07, "Ge": 0.056, "O": 0.066}, "rms_displacement_along_one_axis_at_0_K_Å": {"Mg": 0.048, "Zn": 0.04, "Ge": 0.033, "O": 0.05}, "rms_displacement_by_axis_at_298_K_Å": {"Mg": {"c": 0.069, "perpendicular to c": 0.068}, "Zn": {"c": 0.071, "perpendicular to c": 0.069}, "Ge": {"c": 0.056, "perpendicular to c": 0.055}, "O": {"c": 0.067, "perpendicular to c": 0.066}}}, "structure": {"cell": {"a": 5.895, "c": 8.255}, "sites": [["Mg", "4a", 0, 0.2494, 0], ["Zn", "4c", 0.249, 0.249, 0.375], ["Ge", "4b", 0.5, 0.246, 0], ["O", "8d", 0.0327, 0.2676, 0.7504], ["O", "8d", 0.2679, 0.4812, 0.9809]], "relaxed_in": "r²SCAN", "starting_structure": "a calculated one from the Open Quantum Materials Database"}, "ground_state": {"method": "r²SCAN", "program": "dft", "energy_above_hull_meV_per_atom": 0, "magnetic_order": "none"}, "notes_on_the_results": {"notes": ["The zone's boundary is listed only where a wave doubles the cell. The softest mode there has 36% of its kinetic energy on Zn, 33% on Ge and 23% on O, and moves the atoms mostly perpendicular to c. Zn moves furthest.", "The spectrum has no gap wider than 6 cm⁻¹."]}, "run_times": {"this_property": ["r²SCAN single point, 25 runs (28 atoms, 32 k-points): 19 to 28 s each on 4 vCPUs (AMD EPYC), summing to 10 min.", "r²SCAN single point, 76 runs (56 atoms, 16 k-points): 14 to 25 s each on 16 vCPUs (AMD EPYC), summing to 22 min.", "r²SCAN DFPT permittivity and Born charges with their ground state (28 atoms, 36 k-points, further k-points of its own for the field's response): 20 s on 16 vCPUs (AMD EPYC).", "phonopy, phonon spectrum and thermal properties from given force constants (28 atoms): 6 s on 4 vCPUs (AMD EPYC).", "phonopy, phonon density of states from given force constants (28 atoms): 2 s on 4 vCPUs (AMD EPYC).", "phonopy, phonon dispersion from given force constants (28 atoms): 2 s on 4 vCPUs (AMD EPYC).", "Together these used 6.6 vCPU-hours."]}}